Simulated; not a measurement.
{"formula": "Fe13Co3", "space_group": "P4/mmm", "property": "plasma frequency and Fermi velocity", "method": {"name": "r²SCAN", "program": "The DFT code and BoltzTraP2 26.3.1", "known_error": "In our tests on 28 metals, its plasma frequencies missed the measured ones by 13% in the median and were mostly too high, most of all in the magnets Fe and FeSn, at 1.7 and 2.6 times the measured."}, "notes": ["The sums over the Fermi surface are at 300 K, without spin–orbit coupling. The plasma frequency is Drude's, unscreened. All electrons are taken to have one mean free path λ, which isn't calculated. Correlations that make electrons heavier are left out.", "These are the figures of the magnetic order that is given, and can change much with that order.", "The remaining notes are on the crystal's structure and ground state.", "r²SCAN puts the magnetic metals Cr, Fe and Co too low in energy beside many of their compounds, so one that has been made can seem unstable, most of all where that element is among its competing phases.", "r²SCAN can give a metal moments that are too large, or that the real one lacks, and can choose the wrong order."], "caution": "Some of these results are doubtful; see the notes after them.", "structure": {"cell": {"a": 5.689, "c": 5.687}, "sites": [["Fe", "1a", 0, 0, 0], ["Fe", "2e", 0, 0.5, 0.5], ["Fe", "2f", 0, 0.5, 0], ["Fe", "8r", 0.2514, 0.2514, 0.2519], ["Co", "1b", 0, 0, 0.5], ["Co", "1c", 0.5, 0.5, 0], ["Co", "1d", 0.5, 0.5, 0.5]], "relaxed_in": "r²SCAN", "starting_structure": "a calculated one from the Materials Project"}, "values": {"plasma_frequency_eV": 5.8, "rms_fermi_velocity_1e5_m_per_s": 5.62, "resistivity_times_mean_free_path_1e-16_ohm_m2": 10.9, "lowest_plasma_frequency_eV": 5.78, "highest_plasma_frequency_eV": 5.83, "resistivity_times_mean_free_path_along_best_axis_1e-16_ohm_m2": 10.8, "resistivity_times_mean_free_path_along_worst_axis_1e-16_ohm_m2": 11.0, "spin_polarisation_of_current_percent": 67}, "ground_state": {"method": "r²SCAN", "program": "dft", "energy_above_hull_meV_per_atom": 7, "magnetic_order": "ferromagnetic"}, "notes_on_the_results": {"notes": ["The plasma frequency is 5.78 eV in the ab plane and 5.83 along c, with a root mean square of 5.80.", "The resistivity times λ is 11.0 × 10⁻¹⁶ Ω m² in the ab plane and 10.8 along c, with a harmonic mean of 10.9.", "The mean plasma frequency is 5.30 eV for the majority spin and 2.36 eV for the minority spin, which add in squares. In these sums the two spins have 0.13 and 0.34 states per eV and atom, with root-mean-square velocities of 9.87 and 2.68 × 10⁵ m/s. With one relaxation time, the current's spin polarisation is 67%, in favour of the majority spin.", "A check of the slopes at some points suggests that the interpolation makes the plasma frequency about 3% too low."]}, "run_times": {"this_property": ["r²SCAN single point with band energies, 104 runs (16 atoms, 432 k-points, spin-polarised): from 25 s (bands at 50 k-points) to 77 s (bands at 235 k-points) on 16 vCPUs (AMD EPYC), summing to 81 min.", "BoltzTraP2, band interpolation and Boltzmann transport, 5 runs (16 atoms): from 26 s (31 bands, 50 irreducible k-points) to 59 s (32 bands, 1,794 irreducible k-points) on 4 vCPUs (AMD EPYC), summing to 3.4 min.", "BoltzTraP2, band interpolation and Boltzmann transport, 2 runs (16 atoms, 32 bands): 3.0 min (4,777 irreducible k-points) and 17 min (13,192 irreducible k-points) on 32 vCPUs (AMD EPYC).", "Together these used 32 vCPU-hours."]}}